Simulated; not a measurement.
{"formula": "La2Ta3O8S2", "space_group": "Pnnm", "property": "point defect", "of": {"defect": "O vacancy", "site": ["O", "4g", 0.1332, 0.554, 0]}, "method": {"name": "HSE06 supercell at one k-point, with the atoms held where r²SCAN left them after a search in PBEsol, and corrected for its size", "program": "VASP 6.6.1, with our DFT code for the band gap and the permittivities, and pydefect 0.10.1 for the correction", "known_error": "Seven anion vacancies' levels were 0.5 eV from measured ones on average."}, "notes": ["The remaining notes are on the crystal's structure and ground state.", "The gap in r²SCAN is typically 20 to 30% too narrow, by our tests."], "caution": "Some of these results are doubtful; see the notes after them.", "values": {"host_band_gap_eV": 1.8, "stable_charges": null, "transition_levels": [{"charges": "0/-2", "above_valence_band_eV": null, "below_conduction_band_eV": null}, {"charges": "-2/-3", "above_valence_band_eV": null, "below_conduction_band_eV": null}, {"charges": "-3/-4", "above_valence_band_eV": null, "below_conduction_band_eV": null}]}, "structure": {"cell": {"a": 9.893, "b": 11.83, "c": 7.657}, "sites": [["La", "4g", 0.2055, 0.3353, 0], ["La", "4g", 0.2713, 0.8449, 0], ["Ta", "4e", 0, 0, 0.287], ["Ta", "8h", 0.1365, 0.5809, 0.2502], ["O", "4g", 0.1332, 0.554, 0], ["O", "4g", 0.3493, 0.0498, 0], ["O", "8h", 0.0558, 0.3976, 0.2559], ["O", "8h", 0.1969, 0.9756, 0.2656], ["O", "8h", 0.2129, 0.7226, 0.25], ["S", "4g", 0.0195, 0.1327, 0], ["S", "4g", 0.4822, 0.6536, 0]], "relaxed_in": "r²SCAN", "starting_structure": "a calculated one from the Materials Project"}, "ground_state": {"method": "r²SCAN", "program": "our DFT code", "energy_above_hull_meV_per_atom": 0, "magnetic_order": "none"}, "notes_on_the_results": {"notes": ["Charges from +2 to −4 were calculated, in a supercell of 120 atoms whose images lie 12.5 Å apart. There, at one mean-value k-point, away from Γ, VASP relaxed 19 defect structures with PBEsol, and then, with r²SCAN, the best at each charge that the defect held. A relaxation stops, often at its first step in the second functional, once it is predicted to gain under 4 meV more in the first or 8 meV in the second, and that gain is counted. One that runs out of steps may have up to 50 meV left. The size correction (after Kumagai and Oba) uses a static permittivity of 17 to 29 by axis. Of three sites it is on the one that is lowest at a charge of 0, by 0.16 and 0.56 eV in PBEsol. Its other charges were started only there, and on another site its levels may differ. Of the five sites that O has, only three were calculated.", "VASP then ran HSE06 on five of the defect's structures and on the perfect cell, with the atoms held. Those are the states that were stable in r²SCAN or might become so, and the hybrid hasn't tested any other charge. The valence-band top is the perfect cell's highest level, moved by r²SCAN's step from its k-point to the true top, and the gap of 1.8 eV is HSE06's by our DFT code. These values leave out spin–orbit coupling, which narrows the ground state's gap by 0.02 eV.", "The study in r²SCAN has these doubts. At a charge of −2, but for the move of the conduction-band bottom to HSE06's, electrons are bound hardly more deeply than in the perfect crystal, if at all, and may lie on the host. So that charge isn't counted. A separate search, for the crystal's doping limits, found this defect lower, with a formation energy at the valence-band top of 0.25 eV at a charge of +4 and 1.11 eV at +2, though perhaps on another site. So a stable charge or a level may be missing or wrong here. Whether a charge more negative than 0 is stable isn't known, since that turns on an energy that this method can't give. The hybrid ran only on its structures, so a level beside a charge of −2 isn't settled here either.", "As the Fermi level rises through the gap, the defect's charge seems to go from 0 to −2, then −3, then −4. (0/−2) isn't settled, and came out 1.33 eV above the valence-band top and 0.47 eV below the conduction-band bottom. It takes more than one electron at once, but there the charge −1 lies 0.07 eV higher, so near that a negative U isn't shown. (−2/−3) isn't settled, and came out 1.36 eV above the valence-band top and 0.44 eV below the conduction-band bottom. (−3/−4) isn't settled, and came out 1.80 eV above the valence-band top and 0.00 eV below the conduction-band bottom. No positive state was found to be stable in the gap.", "Counting from the valence-band top, the study from r²SCAN's energies, in the same gap, has (0/−2) at 1.22 eV; (−2/−3) at 1.29 eV; (−3/−4) at 1.72 eV. Not all of that study's levels are settled.", "At a charge of 0, its 2 nearest Ta (at first 1.94 Å away) move about 0.05 Å inwards. At a charge of −2, its 2 nearest Ta (at first 1.94 Å away) move about 0.4 Å inwards. At a charge of −3, with one unpaired electron and 74% of the atoms' spin on two Ta, its 2 nearest Ta (at first 1.94 Å away) move about 0.45 Å inwards. At a charge of −4, its 2 nearest Ta (at first 1.94 Å away) move about 0.5 Å inwards.", "That near the conduction-band bottom, and at so high a charge, (−3/−4) may not lie in the gap at all, given the error of the correction for the cell's size.", "In r²SCAN another spin lay about as low at a charge of −2. The hybrid wasn't run with that spin, so such a charge may be more stable than it seems here."]}, "run_times": {"this_property": ["Our DFT code, r²SCAN single point (60 atoms, 12 k-points): 35 s on 4 vCPUs (AMD EPYC).", "Our DFT code, HSE06 single point with band energies (60 atoms, 12 k-points, bands at 2 k-points): 12 min on 32 vCPUs (AMD EPYC).", "Our DFT code, r²SCAN single point with band energies (60 atoms, 24 k-points, bands at 4 k-points): 19 s on 16 vCPUs (AMD EPYC).", "Our DFT code, r²SCAN DFPT Γ-point phonons, permittivity and Born charges with their ground state (60 atoms, 24 k-points, further k-points of its own for the field's response): 13 min on 16 vCPUs (Intel Xeon).", "pydefect, finite-size charge corrections, 25 runs: 2 to 5 s each on 4 vCPUs, summing to 66 s.", "Its runs, timed or not, include those on the perfect crystal, and the semilocal search for the defect's structures."]}}